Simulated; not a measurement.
{"formula": "CaV4O8", "space_group": "Cm", "property": "relaxed structure and formation energy", "method": {"name": "r²SCAN+U (U = 1 eV on V)", "program": "dft", "known_error": "On oxides and halides with a U in our tests, it missed measured formation enthalpies by 0.03 eV per atom and volumes by 1% on average. Its competing phases and elements may have used any of our builds. Put on one zero, their energies agreed within 0.13 meV per atom in nine of ten, but about one magnetic run in fifty ended in another state."}, "notes": ["A learned potential took the relaxation's first steps, and DFT finished it. No distortion of lower symmetry was looked for, except any that an order of spins or orbitals brings, so the crystal may be unstable against one.", "The hull is built from a list of measured and predicted phases of these elements, in the same method. Most of those were relaxed by a learned potential and then loosely by DFT, which in a few left the potential's cell as it was.", "The energies of the metals with a U, and of O₂, F₂ and Cl₂, each have a shift that is fitted to measured formation enthalpies.", "A label such as V1 counts that element's sites, in the structure's order.", "The formation energy is relative to fcc Ca, V's fitted energy and O₂'s fitted energy.", "Its gap is called direct or indirect in the zone of the magnetic cell, which is twice as large as the crystal's primitive cell and folds its bands.", "In our tests on oxides, the gap in r²SCAN with a U missed measured ones by 0.5 eV on average, and was about as often too wide as too narrow.", "r²SCAN+U can choose the wrong magnetic order, or give one to a crystal that really has none."], "caution": "Some of these results are doubtful; see the notes after them.", "structure": {"cell": {"a": 13.372, "b": 3.05, "c": 9.627, "beta": 132.2}, "sites": [["Ca", "2a", 0, 0, 0], ["V", "2a", 0.0711, 0, 0.7315], ["V", "2a", 0.2614, 0, 0.4063], ["V", "2a", 0.576, 0, 0.421], ["V", "2a", 0.7708, 0, 0.0886], ["O", "2a", 0.2099, 0, 0.5372], ["O", "2a", 0.2714, 0, 0.9575], ["O", "2a", 0.2433, 0, 0.1955], ["O", "2a", 0.5843, 0, 0.6204], ["O", "2a", 0.5657, 0, 0.8818], ["O", "2a", 0.6105, 0, 0.247], ["O", "2a", 0.8758, 0, 0.529], ["O", "2a", 0.9507, 0, 0.282]], "relaxed_in": "r²SCAN+U (U = 1 eV on V)", "before_relaxation": {"source": "a calculated one from the Materials Project", "space_group": "Cm", "cell": {"a": 14.171, "b": 3.105, "c": 9.664, "beta": 132.21}, "sites": [["Ca", "2a", 0, 0, 0], ["V", "2a", 0.0378, 0, 0.7065], ["V", "2a", 0.2382, 0, 0.4068], ["V", "2a", 0.5423, 0, 0.389], ["V", "2a", 0.7447, 0, 0.0731], ["O", "2a", 0.1729, 0, 0.5171], ["O", "2a", 0.2248, 0, 0.9276], ["O", "2a", 0.2316, 0, 0.1986], ["O", "2a", 0.5342, 0, 0.5776], ["O", "2a", 0.5482, 0, 0.8782], ["O", "2a", 0.5969, 0, 0.2384], ["O", "2a", 0.8475, 0, 0.5383], ["O", "2a", 0.9175, 0, 0.2297]]}}, "values": {"formation_energy_eV_per_atom": -2.601, "energy_above_hull_meV_per_atom": 99, "band_gap_eV": 0.37, "gap_is_direct": false, "least_direct_gap_eV": 0.45, "density_g_per_cm3": 4.25, "volume_Å3_per_atom": 11.19, "magnetic_order": "antiferromagnetic", "kind_of_order_is_decided_in_this_method": false, "net_moment_μB_per_formula_unit": 0.0, "dimensions_of_bonding": 3, "is_polar": true, "nearest_neighbours_Å": {"V–O": 1.8, "Ca–O": 2.33}, "neighbours": {"Ca": "8 O (5 at 2.33 to 2.43 and 3 at 3.19 Å), 1 V at 3.02 Å and 2 Ca at 3.05 Å [3 more O at 3.63 to 3.74 Å]", "V1": "6 O (3 at 1.94, 1 at 2.02 and 2 at 2.14 Å) [VO₆ octahedron, uneven bonds, angles 82 to 104°]", "V2": "6 O (4 at 1.80 to 1.91 and 2 at 2.14 Å) [VO₆ octahedron, uneven bonds, angles 81 to 106°]", "V3 and V4": "6 O at 1.80 to 2.04 Å [VO₆ octahedron, uneven bonds, angles 80 to 101°]", "O1": "3 V (1 at 1.80 and 2 at 2.02 Å)", "O2": "3 V (2 at 1.98 and 1 at 2.02 Å) and 2 Ca at 3.19 Å", "O3": "3 V (1 at 1.88 and 2 at 2.01 Å) and 1 Ca at 2.43 Å", "O4, O7 and O8": "3 V at 1.80 to 1.98 Å", "O5 and O6": "3 V at 2.01 to 2.14 Å and 2 Ca at 2.33 to 2.39 Å"}, "shortest_distances_of_other_pairs_Å": {"V–V": 2.99}, "lowest_mixture_of_other_formulas": [{"formula": "CaV2O5", "space_group": "Pmmn", "share_of_atoms": 0.615, "formation_energy_eV_per_atom": -2.814, "structure_is_from": "the Materials Project"}, {"formula": "V2O3", "space_group": "C2/c", "share_of_atoms": 0.385, "formation_energy_eV_per_atom": -2.517, "structure_is_from": "the Materials Project"}], "energy_above_that_mixture_meV_per_atom": 99}, "notes_on_the_results": {"notes": ["The lowest orders lie so close that the rougher and the final runs rank them differently, so the kind of order isn't decided.", "The crystal's relaxation moved far from the starting structure.", "Through its 8 O, Ca shares faces with 2 Ca and 2 V, edges with 5 V, and corners with 8 V. Through its 6 O, each V shares a face with 0 to 1 Ca, edges with 0 to 2 Ca and 4 V, and corners with 0 to 4 Ca and 4 V (V–O–V 127 to 130°).", "Another structure of this formula, one from the Materials Project in space group C2/m, lies 13 meV per atom above the crystal.", "Occupations of the d shells' natural orbitals, out of 1 for each spin, with U = 1 eV on V: V1, majority 0.95, 0.92, 0.28, 0.27, 0.15 and minority 0.22, 0.21, 0.10, 0.09, 0.07; V2, majority 0.98, 0.38, 0.29, 0.28, 0.25 and minority 0.31, 0.26, 0.18, 0.16, 0.09; V3, majority 0.96, 0.75, 0.30, 0.27, 0.24 and minority 0.25, 0.21, 0.12, 0.10, 0.07; V4, majority 0.97, 0.49, 0.35, 0.28, 0.22 and minority 0.28, 0.26, 0.14 × 2, 0.09.", "The electrons with a U may settle in several states, and this is the lowest that a search found in this cell."]}, "run_times": {"relaxation_and_ground_state": ["The learned potential PET-OMat, first guess at the structure, which DFT may not use (13 atoms): 11 s on 4 vCPUs (AMD EPYC).", "r²SCAN+U single point, 15 runs: from 13 s (13 atoms, 135 k-points, light settings) to 41 s (13 atoms, 135 k-points, spin-polarised, light settings) on 4 vCPUs, summing to 6.8 min.", "r²SCAN+U single point, 33 runs (spin-polarised): from 11 s (26 atoms, 72 k-points, light settings) to 67 s (13 atoms, 300 k-points) on 16 vCPUs, summing to 12 min.", "r²SCAN+U search for the lowest filling of the orbitals, 2 runs (spin-polarised, light settings): 28 s (26 atoms, 12 k-points) and 74 s (13 atoms, 24 k-points) on 4 vCPUs.", "r²SCAN+U relaxation, 4 runs (spin-polarised): from 29 s (13 atoms, 135 k-points, 8 steps) to 1.8 min (26 atoms, 150 k-points, 9 steps) on 16 vCPUs, summing to 3.9 min.", "r²SCAN+U single point with band energies, 2 runs (26 atoms, 150 k-points, spin-polarised): 37 s (bands at 27 k-points) and 71 s (bands at 116 k-points) on 16 vCPUs (AMD EPYC).", "Together these used 5.4 vCPU-hours."]}}